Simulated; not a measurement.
{"formula": "FeIr8", "space_group": "I4/mmm", "property": "optical response and colour of a metal", "method": {"name": "r²SCAN", "program": "dft", "known_error": "In our tests on 21 metals, its reflectance near 633 nm missed the measured one by 4 percentage points in the median, but by 19 to 28 in copper, TiN and AuAl₂, and in an earlier test by 38 in VN."}, "notes": ["The spectrum is that of independent particles, without local fields or spin–orbit coupling. The free electrons' damping isn't calculated, but taken as 0.1 eV. The transitions between bands are smeared by 0.1 eV, and their lifetimes, which would smooth peaks and dips, are left out.", "A reflectance is a flat surface's at normal incidence, and the colour is that of its mirror reflection in daylight. They and ε are means over polarisations. The film is free-standing and has that mean ε, and the sunlight is AM1.5G. The sphere is far smaller than the wavelength, and a value for a range is a mean over photon energy.", "These are the figures of the magnetic order that is given, and can change much with that order. The plasma energy and colour can be far off if the moments are false.", "The lowest plasmon is taken as the first energy at which ε₁ rises through zero with an ε₂ under 2, or under 5 if that zero is sharp.", "The remaining notes are on the crystal's structure and ground state.", "r²SCAN puts the magnetic metals Cr, Fe and Co too low in energy beside many of their compounds, so one that has been made can seem unstable, most of all where that element is among its competing phases.", "r²SCAN can give a metal moments that are too large, or that the real one lacks, and can choose the wrong order."], "structure": {"cell": {"a": 8.118, "c": 3.827}, "sites": [["Fe", "2a", 0, 0, 0], ["Ir", "8h", 0.3344, 0.3344, 0], ["Ir", "8i", 0.3325, 0, 0]], "relaxed_in": "r²SCAN", "starting_structure": "a calculated one from the Alexandria database"}, "values": {"unscreened_plasma_energy_of_free_electrons_eV": 5.46, "least_unscreened_plasma_energy_over_polarisations_eV": 5.41, "polarisation_of_plasmon_and_onset": "none, as they are those of the mean ε", "lowest_plasmon_eV": null, "interband_onset_eV": null, "reflectance_percent": {"450 nm": 74, "550 nm": 74, "633 nm": 74, "650 nm": 75}, "permittivity_at_633_nm": {"ε1": -22, "ε2": 40}, "interband_ε2": {"0.5 eV": 251, "0.75 eV": 142, "1 eV": 88, "1.25 eV": 63, "1.5 eV": 52, "2 eV": 39, "3 eV": 19, "5 eV": 7.8}, "plasmonic_quality_−ε1/ε2_at_633_nm": 0.55, "colour_CIELAB": {"L*": 89, "a*": 0, "b*": 1, "C*": 1}, "sunlight_absorbed_by_an_opaque_piece_percent": 22, "daylight_through_a_10_nm_film_percent": 9, "width_of_hyperbolic_range_eV": 0.0, "absorption_of_a_small_sphere_in_water_um2_per_um3": {"400 to 700 nm": 7.2, "700 to 1350 nm": 1.9}, "mean_interband_ε2_from_800_to_2500_nm": 106}, "ground_state": {"method": "r²SCAN", "program": "dft", "energy_above_hull_meV_per_atom": 38, "magnetic_order": "ferromagnetic"}, "notes_on_the_results": {"notes": ["The free electrons' plasma energy is 5.46 eV (5.4 across c and 5.6 along c). The mean ε₁ first rises through zero at 8.13 eV, but with an ε₂ of 3.3 that is too damped to count as a plasmon. With such a loss a zero counts only if its width is under a fifth of its energy, and this one's width is 3.21 eV. The mean ε has no plasmon up to 24 eV.", "The mean ε₂ of the transitions between bands is already over 1 at 0.3 eV, the lowest energy that is looked at, so no onset is given.", "The absorption of a small sphere of it in water has no strong, clear peak between 0.5 and 5 eV, but rises to 47 μm² per μm³ by 5 eV. The sphere's plasmon needs ε₁ near −3.5 and a small ε₂."]}, "run_times": {"this_property": ["r²SCAN single point with independent-particle optics (9 atoms, 648 k-points, 85 empty bands, spin-polarised): 27 min on 4 vCPUs (AMD EPYC)."]}}